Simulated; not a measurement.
{"formula": "Cd4As2Br3", "space_group": "Pa-3", "property": "relaxed structure and ground state", "method": {"name": "RPBE", "program": "dft", "in_general": "The crystal is relaxed with density functional theory in a plane-wave PAW code, using RPBE, a GGA functional, with spin. DFT starts from a learned potential's guess (PET-MAD or PET-OMat) where that lies near the starting structure, and from the starting structure too where the guess goes far. A few collinear magnetic orders are tried wherever a moment survives, and the relaxation keeps the starting symmetry unless such an order lowers it. All this is at 0 K, for perfectly ordered crystals, without zero-point energy, spin–orbit coupling, a Hubbard U or long-range dispersion forces."}, "structure": {"cell": {"a": 13.231}, "sites": [["Cd", "8c", 0.2243, 0.2243, 0.2243], ["Cd", "24d", 0.0102, 0.7503, 0.4647], ["As", "8c", 0.1103, 0.1103, 0.1103], ["As", "8c", 0.446, 0.446, 0.446], ["Br", "24d", 0.0745, 0.7247, 0.6775]], "relaxed_in": "RPBE", "starting_structure": "a measured one from the Crystallography Open Database", "before_relaxation": {"space_group": "Pa-3", "cell": {"a": 12.625}, "sites": [["Cd", "8c", 0.2197, 0.2197, 0.2197], ["Cd", "24d", 0.0124, 0.7491, 0.4737], ["As", "8c", 0.1024, 0.1024, 0.1024], ["As", "8c", 0.4452, 0.4452, 0.4452], ["Br", "24d", 0.0683, 0.738, 0.6875]]}}, "values": {"volume_Å3_per_atom": 32.17, "density_g_per_cm3": 4.81, "formation_energy_eV_per_atom": -0.523, "band_gap_eV": 1.03, "least_direct_gap_eV": 1.03, "magnetic_order": "none"}, "measured": ["Measured at 150 K: a = 12.625 Å (Kars et al., Acta Crystallographica E, 2014; COD 2239407). The relaxed volume is 15.1% larger. In the measured cell, the relaxed fractional coordinates put every atom within 0.23 Å of its measured place."], "notes_on_the_results": {"notes": ["Relaxed Cd₄As₂Br₃: space group Pa-3, 72 atoms in the primitive cell, 32.17 Å³ per atom, 4.81 g/cm³", "Neighbours: Cd1 has 1 As at 2.61 Å and 3 Br at 2.81 Å [CdAsBr₃, with angles of 92 and 124°]. Cd2 has 2 As at 2.64 and 2.66 Å (141° apart) and 2 Br at 2.96 and 3.04 Å [CdAs₂Br₂, with angles of 82 to 141°]. As1 has 4 Cd (1 at 2.61 and 3 at 2.64 Å). As2 has 1 As at 2.47 Å and 3 Cd at 2.66 Å. Br has 3 Cd (1 at 2.81, 1 at 2.96 and 1 at 3.04 Å).", "Formation energy: −0.523 eV per atom, from hcp Cd (space group P6_3/mmc), grey As (space group R-3m) and solid Br₂ (space group Cmce).", "Magnetism: no moments survive from a start with parallel spins.", "Band gap (RPBE): 1.03 eV, direct, at Γ."]}, "run_times": {"this_calculation": ["The learned potential PET-MAD, first guess at the structure, which DFT may not use (72 atoms): 17 s on 4 vCPUs (AMD EPYC).", "RPBE single point (72 atoms, 4 k-points, spin-polarised): 94 s on 4 vCPUs (Intel Xeon).", "RPBE single point (72 atoms, 3×3×3 k-mesh): 16 s on 16 vCPUs (AMD EPYC).", "RPBE relaxation (72 atoms, 4 k-points, 6 steps): 24 s on 16 vCPUs (AMD EPYC).", "RPBE single point with band energies, 2 runs (72 atoms, 4 k-points): 19 s (bands at 2 k-points) and 22 s (bands at 6 k-points) on 16 vCPUs (AMD EPYC).", "Together these used 29 vCPU-minutes."]}}